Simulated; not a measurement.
{"material": "amorphous Al₆₁B₁₆Zr₁₄Ca₉ oxide", "family": "silicate glasses and oxynitrides", "design": {"base": "Al", "second": "B", "second_percent": 16, "third": "Ca", "third_percent": 9, "fourth": "Zr", "fourth_percent": 14, "nitrogen": 0}, "nominal_atomic_percent": {"Al": 24.16, "B": 6.34, "Ca": 3.56, "O": 60.4, "Zr": 5.54}, "method": "One cell of this glass, which learned potentials quenched from the melt and DFT then relaxed. One cell's values scatter about the glass's. Springs kept the hot anions from pairing. So fast a quench leaves more disorder than a real glass has, and the composition may really crystallise or unmix. VASP then calculated the cells in r²SCAN+rVV10 at one k-point, without spin. A cell counts as relaxed if no force is over 0.15 eV/Å. A learned potential proposes how the ions follow a strain or a field, and directions in which it slides are pinned. That can leave one cell's modulus a fifth too high. The moduli are Voigt's averages, an upper bound. Neighbours are counted within 1.32 times the cation's usual distance to its three nearest anions, and their means are over the cations. The mean bond length averages each kind of bond's median. The formation energy is from the elements' crystals and molecules, whose runs had their own cutoff and k-meshes, with no correction. The electrons' responses are plain r²SCAN's. The spectrum is of independent electrons on a finer mesh, with the empty bands raised by HSE06's shift. Tauc's line is fitted where α is 30,000 to 200,000 per cm, and no gap is given where it ends well below the cells' lowest transitions. The index is at 633 nm, from ε∞ in a finite field, with that spectrum's dispersion.", "check_against_measurements": {"summary": "Against measurements on dense films and bulk glasses of oxides and oxynitrides, this method's mean error, and its root-mean-square error in a change, were: density 1% low and 5% (45 cases); Young's modulus 18% low and 21% (29 cases); index 1% high and 3% (34 cases); dielectric constant κ 3% low and 37% (76 cases); Tauc gap 13% low and 23% (31 cases, and 1 with no value). Over amorphous materials of all sorts, they were 1% high and 2% for 50 bond lengths, and 1% high and 13% for 53 coordination numbers. No formation energy or thermal conductivity was compared.", "properties": {"density": {"bar": "met", "least_change_taken_as_resolved": "12%"}, "Young's modulus": {"bar": "missed, with an error in a change of 21% (23% among films), against a bar of 11% and 64% for predicting no change", "least_change_taken_as_resolved": "26%"}, "refractive index": {"bar": "missed, with an error in a change of 4.1% among films, against a bar of 3.5% and 19% for predicting no change", "least_change_taken_as_resolved": "7%"}, "dielectric constant κ": {"bar": "missed, with an error in a change of 37% (45% among films), against a bar of 15% and 90% for predicting no change", "least_change_taken_as_resolved": "45%"}, "Tauc gap": {"bar": "missed, with an error in a change of 23%, against a bar of 9% and 39% for predicting no change", "least_change_taken_as_resolved": "26%"}, "mean bond length": {"bar": "missed, with an error in a change of 2.7% among films, against a bar of 2% and 22% for predicting no change", "least_change_taken_as_resolved": "4%"}, "mean coordination number": {"bar": "missed, with an error in a change of 13% (15% among films), against a bar of 10% and 69% for predicting no change", "least_change_taken_as_resolved": "17%"}}}, "atoms_in_the_cell": {"Al": 24, "B": 6, "Ca": 4, "O": 61, "Zr": 6}, "density_g_per_cm3": 3.372, "youngs_modulus_gpa": 124.473, "mean_coordination": 4.775, "mean_bond_length_angstrom": 1.909, "formation_energy_ev_per_atom": -3.199, "static_dielectric_constant": 10.102, "refractive_index": 1.742, "tauc_gap_ev": 5.683, "bulk_modulus_gpa": 100.035, "shear_modulus_gpa": 48.148, "electronic_dielectric_constant": 2.977, "hse06_gap_between_levels_at_gamma_ev": 5.311, "failures": [], "structure_from_the_learned_potential": {"cubic_cell_side_angstrom": 10.575, "positions_angstrom": {"Al": [[0.758, 2.237, 3.377], [1.02, 9.288, 4.495], [4.538, 4.571, 9.617], [5.927, 7.88, 8.743], [9.43, 7.251, 5.158], [0.995, 8.298, 10.277], [2.006, 10.418, 1.906], [0.651, 8.705, 7.492], [8.608, 8.91, 8.532], [3.788, 0.489, 4.273], [7.069, 1.382, 1.919], [6.111, 4.014, 1.225], [6.281, 7.024, 1.28], [1.393, 0.922, 6.067], [6.918, 7.733, 6.141], [6.27, 9.695, 3.702], [3.309, 7.406, 8.174], [8.954, 3.298, 4.882], [1.977, 6.492, 5.478], [9.49, 7.44, 2.316], [5.367, 1.43, 9.755], [3.543, 6.425, 0.442], [1.668, 7.206, 2.459], [6.84, 9.58, 0.668]], "B": [[8.509, 6.501, 10.254], [9.189, 1.349, 8.66], [0.329, 4.846, 5.923], [4.891, 6.615, 6.322], [7.627, 5.528, 3.589], [7.167, 2.487, 7.904]], "Ca": [[6.06, 2.776, 4.901], [4.911, 10.486, 7.034], [10.11, 4.271, 1.433], [8.354, 5.063, 7.854]], "O": [[5.994, 5.376, 0.115], [3.242, 4.704, 0.363], [8.931, 0.29, 7.807], [4.508, 6.813, 1.832], [0.219, 6.255, 2.264], [2.626, 6.416, 3.802], [10.538, 0.14, 5.167], [10.306, 8.551, 1.116], [2.081, 2.188, 0.021], [4.846, 9.73, 4.678], [9.57, 8.595, 6.734], [5.939, 8.218, 10.474], [1.839, 2.09, 7.43], [8.193, 1.774, 5.39], [1.603, 3.486, 2.42], [1.662, 4.838, 6.306], [2.103, 7.319, 0.716], [5.119, 3.012, 10.51], [0.149, 6.018, 5.223], [10.076, 8.382, 3.914], [7.639, 4.401, 4.344], [1.411, 8.121, 5.879], [3.306, 0.915, 2.541], [9.903, 4.002, 6.222], [7.421, 9.092, 4.972], [6.868, 3.498, 7.101], [6.043, 0.608, 0.593], [6.314, 1.462, 8.261], [9.253, 5.402, 10.089], [8.54, 6.53, 3.619], [10.184, 1.24, 9.602], [5.475, 6.918, 5.104], [6.286, 0.902, 3.405], [1.873, 8.932, 2.9], [8.321, 0.172, 1.8], [9.803, 3.05, 3.418], [8.137, 9.77, 10.066], [1.676, 7.676, 8.621], [7.994, 7.173, 9.113], [4.422, 8.695, 8.177], [8.447, 2.499, 8.548], [1.641, 9.993, 0.16], [4.827, 3.846, 2.505], [8.173, 6.982, 0.977], [6.974, 8.911, 7.573], [1.354, 10.303, 7.49], [0.55, 0.799, 2.241], [7.47, 3.024, 1.572], [1.561, 2.32, 4.934], [4.332, 4.412, 5.116], [3.94, 0.715, 9.064], [2.339, 10.422, 4.992], [6.579, 5.709, 2.684], [8.179, 6.567, 6.165], [4.045, 3.895, 8.077], [6.543, 8.717, 2.247], [4.221, 1.678, 5.593], [4.113, 6.398, 9.349], [10.302, 8.903, 9.155], [3.53, 6.633, 6.547], [5.816, 6.639, 7.339]], "Zr": [[3.165, 3.317, 6.443], [4.573, 5.63, 3.587], [9.83, 10.438, 0.588], [1.992, 0.92, 9.115], [8.723, 10.484, 5.822], [3.156, 2.938, 1.447]]}}, "structure_relaxed_by_dft": {"cubic_cell_side_angstrom": 10.567, "positions_angstrom": {"Al": [[0.763, 2.244, 3.374], [1.024, 9.285, 4.497], [4.54, 4.567, 9.623], [5.956, 7.869, 8.738], [9.424, 7.249, 5.155], [0.993, 8.286, 10.265], [2.007, 10.403, 1.905], [0.653, 8.697, 7.488], [8.602, 8.929, 8.509], [3.79, 0.479, 4.275], [7.068, 1.384, 1.921], [6.12, 4.031, 1.244], [6.274, 7.023, 1.272], [1.387, 0.928, 6.064], [6.909, 7.723, 6.125], [6.265, 9.68, 3.701], [3.317, 7.398, 8.167], [8.942, 3.288, 4.874], [1.98, 6.485, 5.477], [9.474, 7.43, 2.312], [5.357, 1.436, 9.754], [3.529, 6.424, 0.442], [1.651, 7.199, 2.463], [6.843, 9.578, 0.676]], "B": [[8.49, 6.513, 10.238], [9.177, 1.35, 8.656], [0.329, 4.836, 5.92], [4.888, 6.586, 6.313], [7.618, 5.523, 3.579], [7.156, 2.492, 7.891]], "Ca": [[6.051, 2.781, 4.889], [4.917, 10.477, 7.041], [10.109, 4.27, 1.421], [8.331, 5.067, 7.842]], "O": [[5.997, 5.376, 0.109], [3.253, 4.703, 0.391], [8.912, 0.287, 7.803], [4.504, 6.815, 1.826], [0.21, 6.238, 2.255], [2.615, 6.406, 3.796], [10.528, 0.14, 5.163], [10.295, 8.532, 1.112], [2.082, 2.192, 0.025], [4.847, 9.71, 4.688], [9.565, 8.585, 6.727], [5.936, 8.223, 10.466], [1.825, 2.097, 7.428], [8.178, 1.768, 5.386], [1.617, 3.49, 2.424], [1.664, 4.835, 6.308], [2.088, 7.314, 0.722], [5.118, 3.015, 10.518], [0.151, 6.015, 5.223], [10.081, 8.37, 3.906], [7.634, 4.397, 4.338], [1.412, 8.115, 5.879], [3.311, 0.904, 2.544], [9.892, 3.988, 6.215], [7.426, 9.069, 4.953], [6.857, 3.503, 7.081], [6.043, 0.613, 0.594], [6.305, 1.467, 8.259], [9.25, 5.424, 10.063], [8.523, 6.535, 3.612], [10.169, 1.241, 9.603], [5.479, 6.9, 5.09], [6.278, 0.897, 3.404], [1.872, 8.925, 2.903], [8.308, 0.157, 1.8], [9.798, 3.051, 3.411], [8.134, 9.768, 10.056], [1.683, 7.676, 8.616], [7.955, 7.182, 9.096], [4.441, 8.679, 8.165], [8.437, 2.504, 8.538], [1.636, 9.983, 0.166], [4.84, 3.826, 2.524], [8.16, 6.99, 0.972], [6.976, 8.914, 7.549], [1.344, 10.3, 7.485], [0.558, 0.802, 2.245], [7.477, 3.023, 1.565], [1.561, 2.327, 4.932], [4.322, 4.425, 5.121], [3.936, 0.71, 9.059], [2.339, 10.418, 4.994], [6.575, 5.688, 2.657], [8.174, 6.559, 6.155], [4.052, 3.886, 8.087], [6.534, 8.707, 2.247], [4.219, 1.678, 5.585], [4.098, 6.382, 9.346], [10.292, 8.894, 9.144], [3.527, 6.625, 6.541], [5.818, 6.63, 7.33]], "Zr": [[3.165, 3.315, 6.449], [4.565, 5.631, 3.578], [9.825, 10.421, 0.588], [1.983, 0.928, 9.11], [8.711, 10.469, 5.812], [3.171, 2.924, 1.457]]}}, "run_times": ["melt and quench on the learned potential PET-MAD-S 1.6 (with VASP's single points, to correct its pressure), 6 runs (96 to 101 atoms): 5,838 to 6,295 s each on 4 vCPUs (AMD EPYC).", "r²SCAN+rVV10 relaxation in VASP, 6 runs (96 to 101 atoms): 328 to 849 s each on 16 vCPUs (AMD EPYC).", "r²SCAN response to a field in VASP, 4 runs (98 to 101 atoms): 698 to 1,984 s each on 16 vCPUs (AMD EPYC, Intel Xeon).", "r²SCAN+rVV10 force constants in VASP, 4 runs (98 to 101 atoms): 457 to 849 s each on 16 vCPUs (AMD EPYC, Intel Xeon).", "r²SCAN+rVV10 elastic constants in VASP, 6 runs (96 to 101 atoms): 670 to 2,327 s each on 16 vCPUs (AMD EPYC, Intel Xeon).", "HSE06 levels in VASP, 4 runs (98 to 101 atoms): 133 to 155 s each on 16 vCPUs (AMD EPYC, Intel Xeon).", "r²SCAN optical spectrum in VASP, 4 runs (98 to 101 atoms): 398 to 856 s each on 16 vCPUs (AMD EPYC, Intel Xeon)."]}